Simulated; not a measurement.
{"material": "amorphous SiO₂/largely crystalline HfO₂ with an oxide layer of 75% Zr and 25% Mg", "family": "dipole layers between amorphous silica and largely crystalline hafnia", "design": {"dopant": "Mg", "codopant": "Zr", "share": 75}, "added_cations_1e14_per_cm2": {"Mg": 1.81, "Zr": 5.44}, "method": "Learned potentials made this structure. NEP89 quenched the two films, and PET-MAD relaxed them, and then, with every mass set to 25 u, melted the middle of the stack at 5000 K, held it at 3200 K for 4.5 ps, cooled it to 1400 K in 9 ps and then to 100 K, and relaxed it. r²SCAN at 500 eV (PAW, Γ point, dipole correction) then relaxed it for up to 12 steps, towards 0.12 eV/Å. Atoms tagged 0 stayed where the potentials put them, and those tagged 2 moved as one body. The undoped stacks' and crystalline oxides' values were calculated beforehand in the DFT code, with the same PAW files. A threshold shift is the vacuum step of a blank, which is the same stack with a layer of HfO₂, less this stack's.", "check_against_measurements": "This method missed its check: for six elements, differences between mean shifts were 0.32 V off, where 0.25 was allowed and predicting no change gives 0.44. That supports a large change's direction, and not its size. The other quantities are unchecked. No measured shift was compared for Zr.", "limits": "There is no silicon channel, gate metal or fixed charge, and the layer was put at the interface by hand. The potentials have no explicit long-range electrostatics. PET-MAD's energies favour large dipoles more than r²SCAN's do, so it probably exaggerates differences between layers. The slab's free faces can set its gap. The melt's height is fixed by an assumed volume for each oxide, which the added thickness mostly repeats.", "note": "This is one small glass. Its step scatters from glass to glass by 0.6 to 1.2 V, depending on the layer, so only the mean of many is a prediction. A state's shares are as the DFT code divides it among the atoms, and another division would give other shares.", "zero_of_the_shifts": "The blank only adds HfO₂ to HfO₂, which should shift nothing, yet its vacuum step lies 0.26 ± 0.05 V from that of the stack with no layer, for an unknown cause. So the zero of these shifts is unsure by about that much, and those from the blank were mostly more negative than the measured ones. This layer's mean shift is negative from the blank and positive from the stack with no layer, so the calculation doesn't show which way it moves a threshold.", "threshold_shift_of_all_cells_V": {"mean": -0.092, "standard_error": 0.061, "cells": 128, "mean_from_the_stack_with_no_layer": 0.173}, "r2SCAN": {"vacuum_step_hafnia_less_silica_eV": -0.683, "slab_gap_eV": 3.737, "highest_filled_state_shares": {"O": 0.95, "Si": 0.0, "Hf": 0.05, "Zr": 0.0, "Mg": 0.0}, "lowest_empty_state_shares": {"O": 0.35, "Si": 0.0, "Hf": 0.22, "Zr": 0.42, "Mg": 0.01}, "threshold_shift_V": -0.065, "largest_force_left_eV_per_angstrom": 0.102, "dopants": {"Mg": {"effective_coordination_number": 3.52, "oxygen_bond_angstrom": 1.992, "share_of_its_oxygens_on_Si": 0.86, "share_of_its_oxygens_on_Hf": 0.29}, "Zr": {"effective_coordination_number": 5.22, "oxygen_bond_angstrom": 2.092, "share_of_its_oxygens_on_Si": 0.3, "share_of_its_oxygens_on_Hf": 0.74}}, "Si_O_Si_bridges": 40, "oxygens_on_one_Si": 16, "O_O_bonds": 0}, "structure_from_the_learned_potentials": {"cell_angstrom": [10.5, 10.5, 29.0], "elements": "O Si Si O Si Si O O O O O O O O Si Si O Si O O Si O Si O O O O O O O O O Si Si Si Si O Si O O O O O O O O O Si Si Si O O Si O Si Si Si O O Si O Si O O O O O O O O Si O O O O Hf O Hf Hf O O Hf O O Hf O O O O O O O O O Hf O O O O Hf Hf O Hf Hf Hf O O Hf O Hf O O Hf Hf Hf O Hf O Hf Hf O Hf O O O O O O O O O O O O Hf O O Hf O O Hf Hf O O Zr Zr O O Mg O O O Zr O O O Zr O O Mg Zr O Zr O O O", "tags": "0011110101001001111010101000011110000011100111111000010001011110000010012121122121112112222211121212122112222122222112121111111221211112222112121111111111111111111111", "positions_angstrom": [[3.792, 8.636, 7.723], [7.759, 6.128, 5.99], [9.77, 1.126, 9.498], [6.414, 0.923, 13.208], [10.373, 8.783, 8.933], [1.589, 10.122, 10.822], [2.529, 9.743, 5.794], [4.156, 5.237, 9.955], [0.84, 8.974, 7.597], [9.596, 7.368, 9.04], [9.82, 1.981, 8.126], [0.315, 0.647, 6.106], [0.86, 8.819, 10.209], [5.934, 2.507, 5.7], [5.158, 8.145, 8.464], [5.384, 0.601, 11.995], [8.607, 2.751, 13.996], [3.152, 1.242, 9.144], [3.286, 3.353, 14.236], [5.305, 6.587, 8.082], [7.028, 8.134, 16.077], [7.894, 6.068, 7.601], [3.656, 6.006, 11.291], [7.062, 10.428, 5.654], [6.558, 3.082, 9.682], [6.581, 5.103, 5.542], [7.075, 1.338, 7.852], [5.059, 8.904, 5.416], [7.426, 7.683, 5.581], [5.383, 8.418, 10.037], [4.295, 1.723, 12.419], [6.004, 0.696, 10.508], [7.976, 3.49, 10.394], [0.003, 4.905, 6.129], [1.467, 10.311, 6.879], [2.9, 5.617, 5.923], [6.392, 8.9, 7.722], [5.436, 4.038, 6.007], [2.9, 8.453, 15.305], [3.132, 7.544, 10.98], [8.815, 2.077, 10.417], [0.161, 3.307, 5.976], [8.515, 2.015, 5.803], [4.94, 6.726, 12.212], [6.184, 4.095, 14.058], [2.874, 2.536, 10.079], [2.774, 5.007, 12.125], [7.774, 4.077, 13.5], [6.08, 1.63, 9.112], [7.073, 1.446, 6.233], [10.377, 5.223, 7.728], [4.625, 1.343, 8.431], [3.629, 8.592, 6.087], [8.721, 4.775, 9.708], [6.535, 8.962, 6.083], [9.963, 1.967, 6.506], [4.356, 5.309, 8.347], [2.664, 7.238, 17.784], [9.2, 5.596, 5.408], [2.67, 7.109, 16.162], [3.066, 10.445, 10.168], [4.587, 8.192, 11.405], [0.627, 0.89, 10.376], [1.372, 5.433, 5.455], [4.016, 4.548, 5.336], [2.956, 5.472, 7.548], [5.168, 4.098, 7.622], [2.117, 0.875, 7.952], [7.538, 9.548, 15.426], [3.246, 7.139, 5.515], [9.157, 5.873, 8.581], [4.862, 9.496, 12.361], [4.282, 7.425, 23.664], [4.219, 0.249, 18.019], [0.785, 10.239, 23.619], [10.308, 10.173, 16.879], [0.685, 3.835, 20.011], [0.784, 3.62, 22.129], [4.285, 8.871, 22.142], [8.501, 5.404, 13.969], [6.037, 5.034, 21.648], [0.854, 2.636, 18.436], [2.423, 1.611, 19.136], [6.336, 8.531, 17.519], [4.284, 3.619, 22.131], [9.48, 3.782, 17.818], [1.279, 6.269, 15.816], [6.036, 10.284, 21.658], [0.784, 4.985, 23.604], [7.782, 10.239, 23.619], [7.786, 4.986, 23.604], [2.535, 5.033, 21.648], [4.44, 6.055, 19.408], [3.686, 5.862, 15.624], [2.234, 4.301, 15.785], [7.782, 2.181, 23.66], [0.453, 4.169, 14.863], [7.782, 7.426, 23.663], [8.209, 7.04, 16.081], [6.033, 6.281, 23.234], [7.891, 0.742, 14.567], [4.282, 2.179, 23.662], [0.784, 8.873, 22.144], [9.85, 6.544, 14.971], [4.891, 2.271, 18.413], [2.535, 2.504, 21.847], [9.534, 7.758, 21.853], [7.784, 8.872, 22.143], [9.533, 10.285, 21.663], [9.488, 8.046, 19.533], [6.033, 7.758, 21.851], [2.534, 10.286, 21.66], [9.533, 6.28, 23.234], [9.532, 1.038, 23.243], [2.534, 6.281, 23.234], [0.829, 9.015, 20.007], [6.141, 5.042, 19.526], [0.784, 2.181, 23.659], [9.406, 4.893, 19.536], [6.034, 1.034, 23.241], [6.332, 3.682, 17.928], [2.544, 10.105, 19.486], [7.631, 3.947, 11.89], [9.224, 8.986, 17.918], [0.268, 6.436, 19.324], [7.968, 6.302, 19.37], [7.794, 3.712, 20.032], [9.533, 2.506, 21.849], [4.288, 10.237, 23.616], [9.233, 1.298, 16.07], [4.285, 4.985, 23.605], [10.337, 7.498, 13.35], [4.236, 0.454, 14.968], [6.723, 1.911, 15.884], [2.862, 0.734, 16.4], [9.535, 5.033, 21.647], [6.032, 2.506, 21.848], [7.783, 3.62, 22.13], [2.535, 7.759, 21.852], [4.607, 3.493, 19.929], [6.049, 9.642, 19.112], [2.534, 1.036, 23.242], [7.683, 8.929, 20.052], [0.784, 7.425, 23.663], [8.056, 2.287, 17.652], [5.042, 2.328, 14.663], [4.025, 2.565, 16.564], [9.863, 1.28, 18.432], [4.551, 9.087, 14.529], [1.824, 9.916, 12.381], [2.176, 4.416, 17.875], [9.584, 0.255, 13.572], [2.47, 5.845, 19.237], [10.407, 8.609, 15.618], [1.437, 2.371, 16.428], [4.262, 9.111, 19.986], [0.133, 2.21, 14.512], [5.834, 7.685, 15.024], [1.036, 2.344, 12.76], [5.314, 5.913, 14.42], [2.693, 2.976, 12.078], [1.667, 10.062, 17.611], [0.487, 9.33, 13.781], [1.21, 0.368, 15.12], [6.627, 1.104, 18.699], [9.355, 10.078, 9.076]]}, "structure_after_r2SCAN": {"cell_angstrom": [10.5, 10.5, 29.0], "elements": "O Si Si O Si Si O O O O O O O O Si Si O Si O O Si O Si O O O O O O O O O Si Si Si Si O Si O O O O O O O O O Si Si Si O O Si O Si Si Si O O Si O Si O O O O O O O O Si O O O O Hf O Hf Hf O O Hf O O Hf O O O O O O O O O Hf O O O O Hf Hf O Hf Hf Hf O O Hf O Hf O O Hf Hf Hf O Hf O Hf Hf O Hf O O O O O O O O O O O O Hf O O Hf O O Hf Hf O O Zr Zr O O Mg O O O Zr O O O Zr O O Mg Zr O Zr O O O", "tags": "0011110101001001111010101000011110000011100111111000010001011110000010012121122121112112222211121212122112222122222112121111111221211112222112121111111111111111111111", "positions_angstrom": [[3.792, 8.636, 7.723], [7.759, 6.128, 5.99], [9.775, 1.117, 9.496], [6.43, 0.87, 13.138], [10.377, 8.782, 8.933], [1.612, 10.122, 10.802], [2.529, 9.743, 5.794], [4.148, 5.225, 9.949], [0.84, 8.974, 7.597], [9.603, 7.366, 9.037], [9.82, 1.981, 8.126], [0.315, 0.647, 6.106], [0.868, 8.819, 10.202], [5.934, 2.507, 5.7], [5.158, 8.145, 8.464], [5.391, 0.561, 11.937], [8.631, 2.674, 13.896], [3.154, 1.25, 9.131], [3.378, 3.362, 14.112], [5.305, 6.587, 8.082], [7.078, 8.035, 15.95], [7.894, 6.068, 7.601], [3.6, 6.002, 11.262], [7.062, 10.428, 5.654], [6.546, 3.072, 9.662], [6.581, 5.103, 5.542], [7.075, 1.338, 7.852], [5.059, 8.904, 5.416], [7.426, 7.683, 5.581], [5.409, 8.389, 10.033], [4.317, 1.696, 12.33], [6.04, 0.65, 10.462], [7.968, 3.477, 10.364], [0.003, 4.905, 6.129], [1.467, 10.311, 6.879], [2.9, 5.617, 5.923], [6.392, 8.9, 7.722], [5.436, 4.038, 6.007], [2.923, 8.376, 15.156], [3.128, 7.548, 10.921], [8.816, 2.07, 10.404], [0.161, 3.307, 5.976], [8.515, 2.015, 5.803], [4.896, 6.69, 12.191], [6.228, 4.03, 14.03], [2.865, 2.553, 10.034], [2.685, 5.015, 12.066], [7.799, 4.015, 13.446], [6.078, 1.617, 9.102], [7.073, 1.446, 6.233], [10.377, 5.223, 7.728], [4.625, 1.343, 8.431], [3.629, 8.592, 6.087], [8.718, 4.767, 9.693], [6.535, 8.962, 6.083], [9.963, 1.967, 6.506], [4.356, 5.309, 8.347], [2.707, 7.204, 17.678], [9.2, 5.596, 5.408], [2.721, 7.058, 16.057], [3.082, 10.446, 10.139], [4.587, 8.156, 11.38], [0.636, 0.878, 10.359], [1.372, 5.433, 5.455], [4.016, 4.548, 5.336], [2.956, 5.472, 7.548], [5.168, 4.098, 7.622], [2.117, 0.875, 7.952], [7.578, 9.448, 15.29], [3.246, 7.139, 5.515], [9.157, 5.873, 8.581], [4.872, 9.463, 12.319], [4.327, 7.279, 23.477], [4.299, 0.145, 17.874], [0.829, 10.093, 23.432], [10.353, 10.079, 16.755], [0.726, 3.725, 19.845], [0.829, 3.473, 21.942], [4.329, 8.725, 21.955], [8.546, 5.336, 13.873], [6.081, 4.888, 21.46], [0.915, 2.571, 18.261], [2.456, 1.471, 18.883], [6.375, 8.43, 17.38], [4.328, 3.472, 21.944], [9.551, 3.69, 17.639], [1.345, 6.206, 15.704], [6.081, 10.138, 21.47], [0.828, 4.839, 23.417], [7.826, 10.093, 23.431], [7.831, 4.84, 23.417], [2.579, 4.887, 21.461], [4.484, 5.922, 19.236], [3.745, 5.814, 15.549], [2.282, 4.266, 15.649], [7.826, 2.035, 23.473], [0.477, 4.13, 14.746], [7.826, 7.28, 23.476], [8.258, 6.942, 15.971], [6.078, 6.135, 23.047], [7.935, 0.642, 14.449], [4.326, 2.033, 23.475], [0.829, 8.727, 21.957], [9.915, 6.448, 14.86], [4.977, 2.158, 18.248], [2.579, 2.358, 21.66], [9.579, 7.612, 21.665], [7.828, 8.726, 21.956], [9.577, 10.139, 21.475], [9.535, 7.948, 19.365], [6.078, 7.612, 21.664], [2.578, 10.139, 21.473], [9.578, 6.134, 23.047], [9.577, 0.892, 23.056], [2.578, 6.135, 23.047], [0.88, 8.882, 19.824], [6.195, 4.936, 19.351], [0.828, 2.035, 23.472], [9.447, 4.786, 19.359], [6.078, 0.888, 23.054], [6.387, 3.581, 17.76], [2.597, 9.955, 19.311], [7.591, 3.921, 11.846], [9.235, 8.919, 17.778], [0.287, 6.327, 19.131], [7.976, 6.154, 19.205], [7.858, 3.552, 19.826], [9.577, 2.36, 21.661], [4.332, 10.091, 23.429], [9.269, 1.205, 15.944], [4.329, 4.839, 23.417], [10.402, 7.404, 13.238], [4.242, 0.389, 14.864], [6.756, 1.799, 15.784], [2.882, 0.668, 16.297], [9.579, 4.887, 21.46], [6.076, 2.36, 21.661], [7.827, 3.474, 21.942], [2.579, 7.613, 21.665], [4.655, 3.348, 19.755], [6.092, 9.537, 18.974], [2.578, 0.89, 23.055], [7.713, 8.78, 19.88], [0.828, 7.279, 23.476], [8.119, 2.194, 17.557], [5.094, 2.256, 14.585], [4.06, 2.493, 16.44], [9.94, 1.198, 18.284], [4.601, 9.027, 14.457], [1.894, 9.891, 12.347], [2.21, 4.354, 17.73], [9.616, 0.148, 13.46], [2.514, 5.767, 19.107], [10.45, 8.5, 15.511], [1.49, 2.331, 16.25], [4.302, 8.964, 19.81], [0.147, 2.155, 14.432], [5.881, 7.604, 14.899], [1.092, 2.269, 12.703], [5.34, 5.842, 14.325], [2.715, 2.974, 12.036], [1.719, 9.918, 17.447], [0.532, 9.23, 13.696], [1.215, 0.292, 15.035], [6.704, 0.985, 18.566], [9.356, 10.074, 9.072]]}, "run_times": ["melt and quench of 2 cells with the learned potential PET-MAD, 64 runs (166 atoms): 2,265 to 5,915 s each on 4 vCPUs (AMD EPYC, Intel Xeon).", "r²SCAN relaxation, 128 runs (166 atoms): 116 to 1,186 s each on 16 vCPUs (AMD EPYC, Intel Xeon).", "HSE06 single point, 4 runs (166 atoms): 663 to 795 s each on 16 vCPUs (AMD EPYC, Intel Xeon)."]}